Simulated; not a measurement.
{"formula": "Gd2InGe2", "space_group": "P4/mbm", "property": "orbital make-up of the electronic states", "method": {"name": "r²SCAN, with Löwdin's projections of the states", "program": "our DFT code", "known_error": "In our tests on 61 crystals, our DFT code and VASP agreed within 0.05 eV on a centre and 1 point on a share nine times in ten, but another choice of orbitals often changes a share by 10 to 60% of itself, and typically moves a centre by 0.1 eV, or by 0.3 for an early metal's d and 0.7 for a metal's p."}, "notes": ["Our DFT code projects the states on free atoms' orbitals, made orthogonal by Löwdin's method, and our own script averages over energy, so counts and shares are approximate.", "A shell's centre is the mean energy of the middle 80% of its filled states, over all its element's atoms, and its marks are the means around their 10% and 90% points. Its count includes its share of the bonds, so a formally empty shell has one too.", "r²SCAN puts Gd's filled 4f states about 3 eV too high, and its empty ones too low.", "Energies are from the Fermi level, and states are counted down to −12 eV, or −17 for Gd 5d, In 5s, In 5p, Ge 4s and Ge 4p. A shell may have gaps between its marks, so its centre is a mean and needn't be a level. Weight in a distant band can pull a mark far out, and the centre too.", "Densities of states are of both spins, and are converged to about 5%, except beside narrow peaks and in dips. Those at the Fermi level are averaged over about 0.1 eV, so beside a steep edge they take in its tail.", "The rest of the states lies in shells that aren't named, such as most elements' outer s, or in no orbital, as between the atoms. Most metals' empty p shells aren't projected on, so their neighbours' counts and shares take in part of that weight.", "The d shell of Gd is wide enough to take in part of the neighbours' states, so its weight in the filled states and at the Fermi level can be too high.", "These states are calculated without spin–orbit coupling, which would split Gd 4f and In 5p.", "The remaining notes are on the crystal's structure and ground state.", "r²SCAN can choose the wrong magnetic order in a metal."], "caution": "The crystal's structure or ground state is in some doubt; see the notes after the results.", "values": {"filled_shells": {"Gd 5d": {"electrons_per_atom": 2.2, "centre_eV": -2.52, "lower_mark_eV": -7.7, "upper_mark_eV": -0.4}, "Gd 4f": {"electrons_per_atom": 7.1, "centre_eV": -5.55, "lower_mark_eV": -5.6, "upper_mark_eV": -5.5}, "In 5s": {"electrons_per_atom": 1.1, "centre_eV": -5.62, "lower_mark_eV": -8.8, "upper_mark_eV": -1.0}, "In 5p": {"electrons_per_atom": 1.9, "centre_eV": -3.12, "lower_mark_eV": -8.5, "upper_mark_eV": -1.0}, "Ge 4s": {"electrons_per_atom": 1.3, "centre_eV": -8.78, "lower_mark_eV": -10.5, "upper_mark_eV": -4.2}, "Ge 4p": {"electrons_per_atom": 2.9, "centre_eV": -2.91, "lower_mark_eV": -6.5, "upper_mark_eV": -1.1}}, "states_at_the_fermi_level_per_eV_per_atom": 0.5, "mean_states_per_eV_per_atom_in_ranges_from_the_fermi_level": {"−1.5 to 0 eV": 0.43, "−0.3 to 0 eV": 0.53, "0 to 0.3 eV": 0.4, "0 to 1.5 eV": 1.13}, "shares_at_the_fermi_level_percent": {"Gd 5d": 46, "Ge 4p": 18, "In 5s": 10, "In 5p": 9, "Gd 4f": 6, "Ge 4s": 6, "the rest": 4}, "states_at_the_fermi_level_per_eV_per_atom_of_its_element": {"Gd 5d": 0.58, "Gd 4f": 0.076, "In 5s": 0.25, "In 5p": 0.23, "Ge 4s": 0.069, "Ge 4p": 0.23}}, "structure": {"cell": {"a": 7.396, "c": 4.263}, "sites": [["Gd", "4g", 0.179, 0.679, 0], ["In", "2b", 0, 0, 0.5], ["Ge", "4h", 0.3799, 0.8799, 0.5]], "relaxed_in": "r²SCAN", "starting_structure": "a measured one from the Crystallography Open Database"}, "ground_state": {"method": "r²SCAN", "program": "our DFT code", "energy_above_hull_meV_per_atom": 0, "magnetic_order": "antiferromagnetic"}, "notes_on_the_results": {"notes": ["Within 1.5 eV of the Fermi level the density of states, per eV and atom and averaged over about 0.1 eV, is highest (7.60) at the upper end of that range. Within 1.5 eV of the Fermi level it is lowest (0.19) at −0.60 eV.", "The remaining notes are on the crystal's structure and ground state.", "Learned potentials relaxed some other structures of this formula and put them higher, and DFT didn't calculate them, so one may still be lower."]}, "run_times": {"this_property": ["Our DFT code, r²SCAN single point with density of states (20 atoms, 100 k-points, 648-point k-mesh for the density of states, spin-polarised): 66 s on 16 vCPUs (AMD EPYC)."]}}